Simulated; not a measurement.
{"formula": "Sc3CrO6", "space_group": "R-3", "property": "the optical frequencies, with the atoms that move in each", "method": {"name": "lattice dynamics at Γ, starting from the crystal as relaxed in r²SCAN+U (U = 1 eV on Cr)", "program": "our DFT code", "run_in": "r²SCAN+U", "as_run": ["Our DFT code calculated the vibrations at Γ from displacements in r²SCAN+U, for the relaxed crystal, in its magnetic order."], "in_general": "The harmonic frequencies at the zone centre of the primitive cell are calculated in the ground state's own method and magnetic order, for a metal or an insulator. They leave out the longitudinal shift, anharmonicity and the rest of the zone, so they can't show that a crystal is stable. Against 15 or more crystals' measurements, r²SCAN's and HSE06's highest frequency was typically 2 or 3% off, more if soft. Our DFT code gives the force constants, or VASP the forces on displaced atoms, from which our own scripts take them. The scripts impose the crystal's symmetry and the acoustic sum rule, and find the modes."}, "notes": ["Our DFT code calculated the vibrations at Γ from displacements in r²SCAN+U, for the relaxed crystal, in its magnetic order."], "structure": {"cell": {"a": 8.773, "c": 10.225}, "sites": [["Sc", "18f", 0.0426, 0.2673, 0.2051], ["Cr", "3a", 0, 0, 0], ["Cr", "3b", 0, 0, 0.5], ["O", "18f", 0.0247, 0.2087, 0.4009], ["O", "18f", 0.0274, 0.1867, 0.8784]], "relaxed_in": "r²SCAN+U (U = 1 eV on Cr)", "starting_structure": "a calculated one from the Alexandria database"}, "values": {"lowest_optical_vibration_at_Γ_in_cm⁻¹": 167, "highest_vibration_at_Γ_without_the_longitudinal_shift_in_cm⁻¹": 698}, "notes_on_the_results": {"notes": ["Optical vibrations at Γ in cm⁻¹, each with the element that has the largest share of its kinetic energy: 167 (×2, 58% Sc), 175 (52% Sc), 216 (91% Sc), 223 (×2, 41% Sc), 237 (×2, 89% Sc), 245 (66% Sc), 254 (93% Sc), 274 (×2, 52% O), 288 (61% Cr), 315 (×2, 44% O), 317 (×2, 62% O), 323 (66% O), 330 (×2, 44% Sc), 336 (53% O), 350 (68% O), 363 (×2, 55% O), 372 (×2, 65% O), 383 (89% O), 391 (×2, 65% Sc), 402 (91% O), 404 (×2, 64% O), 405 (71% O), 420 (64% O), 421 (×2, 85% O), 434 (×2, 59% O), 435 (83% O), 447 (97% O), 470 (×2, 77% O), 475 (61% O), 512 (×2, 94% O), 533 (73% O), 536 (×2, 90% O), 569 (×2, 99% O), 601 (96% O), 635 (×2, 91% O), 638 (×2, 97% O), 663 (96% O), 698 (98% O). In a polar crystal these are the transverse frequencies.", "Each element's frequency in cm⁻¹, if one of its atoms moved in every primitive cell, all in step, with the other atoms held, as a root mean square over sites and directions: Sc 308, Cr 344 and O 465. The root mean square of all the frequencies at Γ, with the three acoustic ones as zero, is 413 cm⁻¹."]}, "run_times": {"this_calculation": ["Our DFT code, r²SCAN+U finite-difference Γ-point phonons with their ground state (20 atoms, 54 k-points, spin-polarised): 4.8 min on 16 vCPUs (AMD EPYC)."]}}